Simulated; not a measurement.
{"formula": "Ca3GeO", "space_group": "Pm-3m", "property": "point defect", "of": {"defect": "Ge vacancy"}, "method": {"name": "r²SCAN supercell at one k-point, searched from several starting structures in PBEsol, corrected for its size, and set against HSE06's band edges", "program": "VASP 6.6.1, with our DFT code for the band edges and the permittivity, and pydefect 0.10.1 for the correction", "known_error": "Seven anion vacancies' levels were 0.6 eV from measured ones on average; formation energies were 0.5 eV off for Schottky and Frenkel pairs, nearly all in halides, and a like calculation of neutral oxygen vacancies was 0.8 eV off."}, "notes": ["O₂ is taken as no richer than at 1000 K and 1 bar, and all else is at 0 K.", "The remaining notes are on the crystal's structure and ground state.", "A measured crystal that otherwise matches it is reported with a distortion to a lower symmetry, which the calculated one lacks."], "caution": "Some of these results are doubtful; see the notes after them.", "values": {"host_band_gap_eV": 0.49, "stable_charges": [2, 1, 0], "further_charges_may_be_stable": true, "transition_levels": [{"charges": "+2/+1", "above_valence_band_eV": 0.48, "below_conduction_band_eV": 0.01, "kind": "shallow donor"}, {"charges": "+1/0", "above_valence_band_eV": 0.48, "below_conduction_band_eV": 0.0, "kind": "shallow donor"}], "formation_energy_with_fermi_level_at_valence_band_top_eV": {"+3": 1.68, "+2": 1.05, "+1": 1.53, "0": 2.01}, "formation_energy_with_fermi_level_in_mid_gap_eV": 1.54, "growth_for_these_energies": {"favours_the_defect": "most", "chemical_potentials_from_elements_at_0_K_eV": {"Ge": -2.27}, "in_equilibrium_with": ["elemental Ca", "solid CaO from the Materials Project"]}, "opposite_growth": {"chemical_potentials_from_elements_at_0_K_eV": {"Ge": -0.76}, "in_equilibrium_with": ["solid CaO from the Materials Project", "solid CaGe from the Materials Project"], "adds_to_formation_energy_eV": 1.51}}, "structure": {"cell": {"a": 4.705}, "sites": [["Ca", "3c", 0, 0.5, 0.5], ["Ge", "1a", 0, 0, 0], ["O", "1b", 0.5, 0.5, 0.5]], "relaxed_in": "r²SCAN", "starting_structure": "a calculated one from the Materials Project"}, "ground_state": {"method": "r²SCAN", "program": "our DFT code", "energy_above_hull_meV_per_atom": 0, "magnetic_order": "none"}, "notes_on_the_results": {"notes": ["Charges from +4 to +2 were calculated, in a supercell of 50 atoms whose images lie 10.5 Å apart. There, at one mean-value k-point, away from Γ, VASP relaxed five defect structures with PBEsol, and then, with r²SCAN, the best at each charge that the defect held. A relaxation stops, often at its first step in the second functional, once it is predicted to gain under 4 meV more in the first or 8 meV in the second, and that gain is counted. One that runs out of steps may have up to 50 meV left. The size correction (after Kumagai and Oba) uses a static permittivity of 31, from our DFT code's perturbation theory with r²SCAN. That functional gives this crystal a direct gap of only 0.24 eV, so the permittivity is a rough one, from a coarse k-mesh that avoids the points of high symmetry.", "Aligned by the mean electrostatic potential, HSE06's valence-band top lies 0.14 eV below r²SCAN's, and its conduction-band bottom 0.12 eV above r²SCAN's, whose gap is 0.23 eV with the supercell's settings. Unless it is said below, a deep level stays put while those edges move, so its depth changes by that edge's shift.", "The level (+2/+1) is shallow: no supercell had that charge, and a hydrogen-like model with a calculated band mass of 0.17 free-electron masses binds it by under 0.01 eV. The level (+1/0) is shallow: no supercell had that charge, and a hydrogen-like model with a calculated band mass of 0.17 free-electron masses binds it by under 0.01 eV.", "At a charge of +2, its 12 nearest Ca (at first 3.33 Å away) move about 0.1 Å outwards.", "No run was made at a charge of +1 and 0, so a deeper state there isn't ruled out. No run was made at a negative charge, since the search stops where PBEsol shows no level of the defect's own for more electrons, so such a state isn't ruled out.", "With the Fermi level at the valence-band top, the formation energy is 3.00 eV at a charge of +4. By these runs that charge is never stable, and in a larger cell the defect may not keep it.", "Another form of this crystal is 2 meV per atom lower, so this one may be unstable to a distortion that this supercell can't hold.", "The remaining notes are on the crystal's structure and ground state.", "In r²SCAN, a gap as narrow as this crystal's is often half the real one, or less."]}, "run_times": {"this_property": ["Our DFT code, r²SCAN single point (5 atoms, 5×5×5 k-mesh): 4 s on 4 vCPUs (AMD EPYC).", "Our DFT code, HSE06 single point (5 atoms, 128 k-points): 9 s on 16 vCPUs (AMD EPYC).", "Our DFT code, HSE06 single point with band energies (5 atoms, 128 k-points, bands at 2 k-points): 20 s on 16 vCPUs (AMD EPYC).", "Our DFT code, r²SCAN single point with band energies (5 atoms, 256 k-points, bands at 4 k-points): 6 s on 4 vCPUs (AMD EPYC).", "Our DFT code, r²SCAN DFPT permittivity and Born charges with their ground state (5 atoms, 5×5×5 k-mesh): 36 s on 4 vCPUs (AMD EPYC).", "Our DFT code, r²SCAN DFPT Γ-point phonons with their ground state (5 atoms, 5×5×5 k-mesh): 2.2 min on 4 vCPUs (AMD EPYC).", "pydefect, finite-size charge corrections, 8 runs: 2 s each on 4 vCPUs (AMD EPYC), summing to 16 s.", "Its runs, timed or not, include those on the perfect crystal, and any on an element, but not those behind its hull of competing phases."]}}